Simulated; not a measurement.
{"formula": "Na2BiScS4", "space_group": "P2/m", "property": "refractive index and optical absorption", "method": {"name": "r²SCAN with spin–orbit coupling, by independent particles, with the shift that would give HSE06's gap without the coupling, and without excitons, local fields or phonons", "program": "dft", "known_error": "In our tests it missed 15 measured gaps of compounds of Tl, Pb or Bi by 0.4 eV on average, mostly too low, and eight refractive indices were 4% too high."}, "notes": ["Each transition is smeared by 0.1 eV, which limits how well an onset is placed.", "The remaining notes are on the crystal's structure and ground state.", "Without spin–orbit coupling, the gap in r²SCAN of a compound of Pb, Bi or Po can be far wider than the real one, as it is in PbTe and Bi₂Te₃.", "With spin–orbit coupling a gap in r²SCAN is usually too narrow, so it needn't be nearer the real one than the gap without."], "values": {"refractive_index_at_long_wavelengths": 2.62, "electronic_permittivity": 6.87, "refractive_index_at_589_nm": 2.89, "refractive_index_at_589_nm_by_polarisation": {"nearly perpendicular to the ab plane": 2.6, "along b": 2.97, "at 4° from a": 3.08}, "birefringence_at_long_wavelengths": 0.318, "birefringence_at_589_nm": 0.476, "abbe_number": null, "onset_of_direct_absorption_at_1_per_μm_eV": 2.63, "onset_above_band_gap_eV": 0.08, "onset_of_direct_absorption_at_10_per_μm_eV": 2.99, "direct_absorption_at_589_nm_per_μm": 0, "efficiency_of_an_ideal_solar_cell_0.5_μm_thick_by_direct_absorption_percent": 9.6}, "structure": {"cell": {"a": 6.835, "b": 3.898, "c": 6.996, "beta": 108.68}, "sites": [["Na", "1a", 0, 0, 0], ["Na", "1e", 0.5, 0.5, 0], ["Bi", "1f", 0, 0.5, 0.5], ["Sc", "1g", 0.5, 0, 0.5], ["S", "2m", 0.2635, 0, 0.7309], ["S", "2n", 0.2757, 0.5, 0.2799]], "relaxed_in": "r²SCAN", "starting_structure": "a calculated one from the Alexandria database"}, "ground_state": {"method": "r²SCAN", "program": "dft", "energy_above_hull_meV_per_atom": 19, "magnetic_order": "none"}, "notes_on_the_results": {"notes": ["Every transition is moved up by 0.63 eV, which without the coupling would make the least direct gap 2.87 eV, as in HSE06. The coupling narrows r²SCAN's least direct gap by 0.27 eV, to 1.97 eV, which the shift makes 2.60 eV. It narrows r²SCAN's band gap by 0.16 eV, and the same change turns the 2.71 eV in HSE06 into 2.55 eV.", "Some polarisation reaches 1 per μm at 2.60 eV, and at 2.78 eV all of them do, a spread of 0.18 eV. The first polarisation lies nearly perpendicular to the bc plane and the last at 9° from c, 89° apart.", "Up to 10 eV, the mean ε₂, smoothed by 0.1 eV, has peaks of 7.7 at 3.4 eV, 8.7 at 4.1 eV, 11 at 5.6 eV and 4.3 at 9.4 eV.", "The mean index rises by 0.3258 from 656 to 486 nm, for an Abbe number of 5.8, which doesn't count, since the crystal absorbs at or near those wavelengths.", "Sunlight (AM1.5G) offers 5.7 mA/cm² above the band gap of 2.55 eV, of which a film 500 nm thick on a mirror, with no reflection at its front, absorbs 4.7 by direct transitions. With only the radiative loss of a perfect absorber with that gap, a film's efficiency would be 9.6%.", "Without the coupling, by the same functional and shift, absorption would reach 1 per μm at 3.22 eV, which is 0.51 eV above its band gap of 2.71 eV; the spread between polarisations would be 0.32 eV; the index at 589 nm would be 2.75; the Abbe number would be 9.9; a film's efficiency would be 2.5%.", "HSE06's own gap with the coupling is 2.22 eV, where this spectrum takes 2.55."]}, "run_times": {"this_property": ["r²SCAN single point (8 atoms, 54 k-points): 6 s on 4 vCPUs (AMD EPYC).", "HSE06 single point with band energies (8 atoms, 54 k-points, bands at 7 k-points): 17 s on 16 vCPUs (Intel Xeon).", "r²SCAN+SOC single point with band energies (8 atoms, 54 k-points, with a search for the band edges over many further k-points): 9 s on 16 vCPUs (Intel Xeon).", "r²SCAN+SOC single point with independent-particle optics (8 atoms, 120 k-points, 3,240-point k-mesh for the optics, 146 bands): 6.0 min on 16 vCPUs (Intel Xeon).", "r²SCAN single point with independent-particle optics (8 atoms, 120 k-points, 3,240-point k-mesh for the optics, 73 bands): 50 s on 16 vCPUs (Intel Xeon).", "r²SCAN single point with independent-particle optics (8 atoms, 96 k-points, 24-point k-mesh for the optics, 73 bands, k·p interpolation between the k-points): 24 s on 4 vCPUs (AMD EPYC).", "Together these used 2.0 vCPU-hours."]}}